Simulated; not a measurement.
{"formula": "KBaNpS4", "space_group": "I4mm", "property": "orbital make-up of the electronic states", "method": {"name": "r²SCAN+rVV10, with Löwdin's projections of the states", "program": "our DFT code", "known_error": "In our tests on 61 crystals, our DFT code and VASP agreed within 0.05 eV on a centre and 1 point on a share nine times in ten, but another choice of orbitals often changes a share by 10 to 60% of itself, and typically moves a centre by 0.1 eV, or by 0.3 for an early metal's d and 0.7 for a metal's p."}, "notes": ["Our DFT code projects the states on free atoms' orbitals, made orthogonal by Löwdin's method, and our own script averages over energy, so counts and shares are approximate.", "A shell's centre is the mean energy of the middle 80% of its filled states, over all its element's atoms, and its marks are the means around their 10% and 90% points. Its count includes its share of the bonds, so a formally empty shell has one too.", "Energies are from the valence-band top, and states are counted down to −12 eV, or −17 for K 3p, Ba 5p, Np 6d and S 3p. A shell may have gaps between its marks, so its centre is a mean and needn't be a level. Weight in a distant band can pull a mark far out, and the centre too.", "In reality the 5f states of Np are much changed by spin–orbit coupling and by correlation, which are left out, so their figures are only a rough guide.", "The shares of the highest filled and the lowest empty state are means over any states that are degenerate with them. Those within 0.3 eV can differ, since a flatter band nearby can outweigh that state.", "The rest of the states lies in shells that aren't named, such as most elements' outer s, or in no orbital, as between the atoms. Most metals' empty p shells aren't projected on, so their neighbours' counts and shares take in part of that weight.", "The empty d shell of Ba is projected on for the shares, and not for the counts.", "The d shells of Ba and Np are wide enough to take in part of the neighbours' states, so their weight in the filled states can be too high.", "These states are calculated without spin–orbit coupling, which would split Ba 5p.", "The remaining notes are on the crystal's structure and ground state.", "A partly filled 5f shell has several states in r²SCAN, and a calculation can end in one that is up to 0.1 eV per atom above the lowest, with another gap and another ranking of the magnetic orders.", "The ground state's moments on neptunium are the spins alone, without the orbital moments that spin–orbit coupling brings. The real moments on neptunium, and their order, may be quite different, or they may vanish.", "r²SCAN puts the filled 5f levels of neptunium too high and the empty ones too low, so the real gap may be much wider than r²SCAN's.", "The ground state's two gaps alone don't show whether spin–orbit coupling has inverted the bands.", "With spin–orbit coupling a gap in r²SCAN+rVV10 is usually too narrow, unless the bands are inverted, so it needn't be nearer the real one than the gap without.", "r²SCAN+rVV10 can choose the wrong magnetic order, or give one to a crystal that really has none."], "caution": "The crystal's structure or ground state is in some doubt; see the notes after the results.", "values": {"filled_shells": {"K 3p": {"electrons_per_atom": 6.0, "centre_eV": -13.33, "lower_mark_eV": -13.4, "upper_mark_eV": -13.2}, "Ba 5p": {"electrons_per_atom": 6.0, "centre_eV": -12.84, "lower_mark_eV": -13.2, "upper_mark_eV": -11.8}, "Np 6d": {"electrons_per_atom": 2.8, "centre_eV": null, "lower_mark_eV": null, "upper_mark_eV": -2.0}, "Np 5f": {"electrons_per_atom": 3.9, "centre_eV": -1.26, "lower_mark_eV": -2.4, "upper_mark_eV": -0.3}, "S 3p": {"electrons_per_atom": 4.7, "centre_eV": -2.04, "lower_mark_eV": -3.4, "upper_mark_eV": -0.8}}, "shares_within_0.3_eV_of_the_valence_band_top_percent": {"Np 5f": 59, "S 3p": 36, "Ba 5d": 2, "Np 6d": 1, "the rest": 2}, "shares_within_0.3_eV_of_the_conduction_band_bottom_percent": {"Np 5f": 76, "S 3p": 18, "Ba 5d": 2, "Np 6d": 1, "the rest": 3}, "shares_of_the_highest_filled_state_percent": {"Np 5f": 60, "S 3p": 35, "Ba 5d": 2, "Np 6d": 1, "the rest": 2}, "shares_of_the_lowest_empty_state_percent": {"Np 5f": 69, "S 3p": 24, "Ba 5d": 2, "the rest": 4}}, "structure": {"cell": {"a": 5.185, "c": 15.522}, "sites": [["K", "2a", 0, 0, 0], ["Ba", "2a", 0, 0, 0.276], ["Np", "2a", 0, 0, 0.6364], ["S", "2a", 0, 0, 0.476], ["S", "2a", 0, 0, 0.8], ["S", "4b", 0, 0.5, 0.1435]], "relaxed_in": "r²SCAN+rVV10", "starting_structure": "a calculated one from the Alexandria database"}, "ground_state": {"method": "r²SCAN+rVV10", "program": "our DFT code", "energy_above_hull_meV_per_atom": 112, "magnetic_order": "antiferromagnetic", "kind_of_order_is_decided_in_this_method": false}, "notes_on_the_results": {"notes": ["Part of Np 6d lies far down, among the s bands, which pull its lower mark down to −12.1 eV, and can pull its centre too, which comes out at −4.74 eV, so neither is given as a value.", "The highest energy at which K 3p holds most of the states is −13.25 eV, with no empty range between that and the next filled states. The highest energy at which Ba 5p holds most of the states is −12.75 eV, and the next band begins 0.25 eV above that.", "The remaining notes are on the crystal's structure and ground state.", "The magnetic order is undecided, since the states that were compared may fill their orbitals differently.", "In its magnetic order, a distortion strains the crystal by up to 0.5% and shifts atoms by up to 0.02 Å, which is averaged out in the structure that is given."]}, "run_times": {"this_property": ["Our DFT code, r²SCAN+rVV10 single point with density of states, 2 runs (14 atoms, 108 k-points, 726-point k-mesh for the density of states, spin-polarised): 5.0 to 5.5 min each on 16 vCPUs (Intel Xeon).", "Of these, the runs added for the analysis of the shells (methods run: r²SCAN+rVV10) used 79 vCPU-minutes.", "Of these, the runs added for the analysis of the band edges (methods run: r²SCAN+rVV10) used 87 vCPU-minutes.", "A calculation may also rest on runs that weren't added for it."]}}